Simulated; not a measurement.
{"formula": "La4Cu", "space_group": "I4/m", "property": "electric field gradients and quadrupole couplings", "method": {"name": "r²SCAN", "program": "dft", "known_error": "These runs use the DFT code's usual PAW data, as the ground state did."}, "notes": ["The gradients are for atoms at rest. Vzz is the tensor's principal value of largest size. A coupling is the size of eQVzz/h, for the isotope's tabulated quadrupole moment Q (Stone, IAEA, INDC(NDS)-0833, 2021).", "The gradients are those of the magnetic state, whose order, uneven filling of the orbitals or slight distortion can give a site a gradient or an asymmetry that the structure's symmetry forbids. Where it makes a site's atoms differ, the largest is given. An NQR line leaves out the hyperfine field of that order, which would split it."], "caution": "Some of these results are doubtful; see the notes after them.", "values": {"sites": {"La": {"Vzz_1e21_V_per_m2": 7.07, "asymmetry": 0.01, "isotope": "139La", "quadrupole_coupling_size_MHz": 35.2, "highest_NQR_line_MHz": 7.55}, "Cu": {"Vzz_1e21_V_per_m2": 0.72, "asymmetry": 0.0, "Vzz_axis": "along c", "isotope": "63Cu", "quadrupole_coupling_size_MHz": 3.83, "highest_NQR_line_MHz": 1.91}}}, "structure": {"cell": {"a": 9.294, "c": 3.786}, "sites": [["La", "8h", 0.2424, 0.4257, 0], ["Cu", "2a", 0, 0, 0]], "relaxed_in": "r²SCAN", "starting_structure": "a calculated one from the Alexandria database"}, "ground_state": {"method": "r²SCAN", "program": "dft", "energy_above_hull_meV_per_atom": null, "magnetic_order": "antiferromagnetic"}, "notes_on_the_results": {"notes": ["By Löwdin's projections in the DFT code, Cu's d orbitals hold 9.69 electrons, and dxy + dx²−y² − (dxz + dyz)/2 − dz² is 0.00, with z along the axis of Vzz. These counts move charge from anions to cations, so they compare only between sites with like neighbours, and to about 0.03 electron. A positive imbalance makes Vzz more positive, but uneven p orbitals, which aren't counted, often outweigh it.", "At La, a coarser mesh of k-points may change the gradient by up to a quarter, or by 0.04 × 10²¹ V/m² where it is small.", "The remaining notes are on the crystal's structure and ground state.", "DFT often gives a metal weak moments that the real one lacks, so this one's may not be real.", "We don't give the energy above the hull, which is in doubt."]}, "run_times": {"this_property": ["r²SCAN single point with electric field gradients (5 atoms, 3,000 k-points, spin-polarised): 6.0 min on 16 vCPUs (Intel Xeon).", "r²SCAN single point with electric field gradients on a coarser k-mesh as a check (5 atoms, 1,296 k-points, spin-polarised): 5.4 min on 4 vCPUs (Intel Xeon).", "r²SCAN single point, 2 runs (5 atoms, 648 k-points, spin-polarised): 68 to 69 s each on 16 vCPUs (AMD EPYC).", "Together these used 2.6 vCPU-hours."]}}